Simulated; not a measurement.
{"formula": "LiMnAsO4", "space_group": "Pnma", "property": "magnetocrystalline anisotropy and orbital moments", "method": {"name": "r²SCAN with spin–orbit coupling, in the projected form, by second variation, without the spins' canting", "program": "dft", "known_error": "On insulators with first-row d³ or high-spin d⁵ ions in our tests, it missed the measured anisotropy by up to 0.35 meV per magnetic atom. On eight of those in the DFT code, second variation missed by up to 0.13 meV, which was half of that crystal's measured value, and gave the wrong sign for one with a tiny anisotropy. r²SCAN has no unique form for spins that can tilt. On 60 random magnets with small cells, in the DFT code but with older PAW data and coarser k-meshes, the spin–orbit part in its multicollinear form, which we trust less, differed from the projected form's by a median of 21%, and had the other sign for 6."}, "notes": ["In the calculated order, spins are opposed in all of the Mn–Mn pairs at 3.98 Å and in none at 4.92 Å. The real crystal's pattern can be another.", "Spin–orbit coupling is added to the collinear state by second variation. In r²SCAN the spin moments within atomic spheres are Mn ±4.21 μB. This calculation leaves out the U, so its moments and gap differ from the ground state's. Without spin–orbit coupling, and on a rough k-mesh, the gap is about 2.1 eV.", "The anisotropy is for 0 K, and includes the dipolar energy. We haven't tested the orbital moments against measurements.", "The remaining notes are on the crystal's structure and ground state.", "In our tests on oxides of divalent Mn or Ni, the gap in r²SCAN with a U was mostly too narrow, by up to 1.8 eV.", "r²SCAN+U can choose the wrong magnetic order, or give one to a crystal that really has none."], "caution": "Some of these results are doubtful; see the notes after them.", "values": {"anisotropy_constant_MJ_per_m3": 0.037, "anisotropy_energy_meV_per_magnetic_atom": 0.019, "easy_axis": "a", "hard_axis": "b", "direction_is_clear_of_the_known_error": false, "orbital_moments_μB": {"spins along a": {"Mn": 0.001}, "spins along c": {"Mn": 0.002}}}, "structure": {"cell": {"a": 10.734, "b": 6.164, "c": 4.916}, "sites": [["Li", "4a", 0, 0, 0], ["Mn", "4c", 0.2229, 0.25, 0.484], ["As", "4c", 0.41, 0.25, 0.9249], ["O", "4c", 0.0538, 0.25, 0.7169], ["O", "4c", 0.407, 0.25, 0.2657], ["O", "8d", 0.1639, 0.5358, 0.2753]], "relaxed_in": "r²SCAN+U (U = 1.7 eV on Mn)", "starting_structure": "a calculated one from the Materials Project"}, "ground_state": {"method": "r²SCAN+U", "program": "dft", "energy_above_hull_meV_per_atom": 0, "magnetic_order": "antiferromagnetic"}, "notes_on_the_results": {"notes": ["The easiest direction comes out as a. Spins along c cost 0.0188 meV per magnetic atom more, and along b, the hardest, 0.0662. The barrier between the first two is K = 0.0371 MJ/m³. K is less than semilocal functionals usually miss by in an insulator, so which direction is easier isn't settled.", "In meV per magnetic atom, the energy along c less that along a is made of +0.0010 from spin–orbit coupling in second variation and +0.0178 from the dipolar fields between the atoms (without a sample's shape). Half the change in each element's spin–orbit energy is Li +0.0000, Mn +0.0104, As −0.0048, O −0.0040. That splits what two elements cause together equally between them, and would add up to the first part if second order were exact.", "Orbital moments are means over a site's atoms, projected on orthogonalised (Löwdin) atomic orbitals, in second variation, and positive where parallel to the atom's spin.", "The elements' parts nearly cancel, so second variation may be far off a self-consistent result.", "The dipolar part is summed over the spin density of the run without spin–orbit coupling. It leaves out each atom's field on itself, taking an atom to be all the points that lie nearest to it. With touching spheres as the atoms, it would be +0.0112 meV per magnetic atom, in place of +0.0178.", "In its projected form, r²SCAN sees the spin density only along the direction that is being tested, so a tilt of the spins away from that direction has no exchange field. Symmetry lets the spins cant when they lie along some of these directions. The projected form leaves out the energy of that canting, which can exceed the whole anisotropy, and reverse its sign. Second variation in the multicollinear form, which includes canting but can also give an ion a false anisotropy, above all one of spin ½, would make the whole energy along c less that along a +0.0253 meV per magnetic atom, in place of +0.0188.", "The finest k-mesh has 256 points, with a smearing of 0.05 eV. The directions are compared by their free energies at that smearing. The PAW data and the cutoff, of 594 eV, are the defaults of the DFT code."]}, "run_times": {"this_property": ["r²SCAN single point (28 atoms, 32 k-points, spin-polarised): 37 s on 4 vCPUs (Intel Xeon).", "NumPy and SciPy, dipolar sum over the spin density: 35 s on 4 vCPUs (Intel Xeon).", "r²SCAN single point with force-theorem magnetic anisotropy, continued from the converged state, 3 runs (28 atoms, 32 k-points, spin-polarised): from 93 s to 6.0 min (256-point k-mesh for the non-self-consistent bands) on 4 vCPUs (Intel Xeon), summing to 13 min.", "Together these used 58 vCPU-minutes."]}}